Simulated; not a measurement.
{"formula": "HfRuIrZn", "space_group": "F-43m", "property": "Bader charges", "method": {"name": "r²SCAN, with Bader's analysis of the density", "program": "our DFT code", "known_error": "In our tests on over 100 crystals, our DFT code's and VASP's mean charges of an element differed by 0.01 e in the median, and by about 0.3 e at most, in perchlorates, where our DFT code's match a calculation with all the electrons."}, "notes": ["A Bader charge is not an oxidation state: in a salt it's usually smaller, and in an alloy it also counts how the atoms share the space.", "Our own script averages the atoms' charges, and gives any maximum of the density on a bond between two like atoms of a non-metal or metalloid to those atoms.", "Electrons between the atoms, as in an electride, count as an atom's unless the density has a maximum there.", "The values leave out spin–orbit coupling."], "structure": {"cell": {"a": 6.251}, "sites": [["Hf", "4a", 0, 0, 0], ["Ru", "4c", 0.25, 0.25, 0.25], ["Ir", "4d", 0.75, 0.75, 0.75], ["Zn", "4b", 0.5, 0.5, 0.5]], "relaxed_in": "r²SCAN", "starting_structure": "a calculated one from the Alexandria database"}, "values": {"mean_charges_e": {"Hf": 1.72, "Ru": -0.71, "Ir": -1.4, "Zn": 0.38}, "mean_basin_volumes_Å3": {"Hf": 11.7, "Ru": 17.6, "Ir": 20.7, "Zn": 11.1}}, "ground_state": {"method": "r²SCAN", "program": "our DFT code", "energy_above_hull_meV_per_atom": 32, "magnetic_order": "none"}, "run_times": {"this_property": ["Our DFT code, r²SCAN single point with Bader charges (4 atoms, 15×15×15 k-mesh): 15 s on 4 vCPUs (AMD EPYC)."]}}